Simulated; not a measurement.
{"material": "amorphous As₃₃Se₄₃S₂₄", "nominal_atomic_percent": {"As": 33.0, "S": 24.0, "Se": 43.0}, "how_its_cells_were_made": "A learned potential (a NEP) cooled 6 melts of about 100 atoms (starting temperature 1200 K) at 0.7 K/ps, under 0.3 GPa, and another, PET-MAD, annealed them. VASP, in r²SCAN+rVV10 without spin, then relaxed each glass's atoms and volume at 0 K. The melts were cooled under a load, which was chosen to bring six trial glasses near their measured densities. So fast a quench leaves more disorder than a real glass has, and the composition may really crystallise or unmix.", "cell": "Number 4 of 6. One cell's values scatter about the glass's.", "atoms_in_the_cell": {"As": 34, "S": 25, "Se": 44}, "structure": {"method": "A learned potential's quench, last relaxed in r²SCAN+rVV10 by our DFT code.", "cubic_cell_side_angstrom": 14.244, "positions_angstrom": {"As": [[6.31, 5.89, 9.66], [1.05, 5.34, 0.16], [11.96, 5.85, 13.35], [5.18, 12.0, 6.62], [0.73, 12.93, 7.11], [0.9, 5.91, 8.58], [5.31, 5.37, 1.5], [4.2, 8.92, 2.83], [3.2, 12.42, 9.61], [1.99, 9.91, 13.13], [7.65, 4.55, 6.78], [8.67, 3.75, 11.49], [4.48, 9.16, 9.06], [3.56, 7.85, 5.97], [11.15, 3.8, 6.51], [11.28, 1.93, 9.65], [6.97, 3.03, 3.94], [4.15, 0.38, 11.92], [8.07, 12.77, 10.87], [6.78, 7.63, 13.79], [12.24, 9.44, 7.92], [8.01, 10.16, 1.71], [4.69, 1.73, 6.36], [10.94, 10.17, 11.62], [1.24, 7.03, 3.43], [8.1, 14.05, 7.6], [1.67, 1.94, 14.08], [11.04, 1.51, 0.18], [11.06, 7.13, 5.49], [5.51, 11.1, 13.8], [10.53, 10.44, 4.45], [2.39, 2.46, 3.93], [0.69, 13.45, 2.92], [0.07, 7.53, 11.12]], "S": [[4.92, 1.19, 13.94], [12.71, 7.42, 7.0], [9.92, 4.94, 14.07], [4.9, 8.92, 13.89], [2.23, 6.14, 5.27], [7.99, 2.82, 9.49], [3.35, 0.86, 0.95], [6.91, 7.0, 1.75], [6.71, 6.49, 7.47], [4.91, 13.39, 8.41], [0.75, 8.16, 9.06], [2.73, 3.92, 13.81], [10.93, 3.5, 11.25], [7.17, 12.88, 5.88], [11.01, 0.44, 2.3], [2.84, 7.37, 1.83], [6.75, 1.4, 10.23], [12.55, 6.76, 1.07], [13.7, 5.47, 10.22], [8.99, 12.37, 8.86], [14.01, 11.52, 5.61], [13.36, 1.55, 10.46], [12.6, 2.93, 7.9], [2.01, 0.94, 12.08], [4.32, 10.76, 10.65]], "Se": [[4.76, 2.39, 10.65], [12.23, 5.03, 4.77], [9.97, 14.05, 11.69], [2.7, 9.66, 4.62], [11.05, 8.52, 9.85], [11.11, 8.53, 1.03], [5.4, 7.55, 4.44], [8.54, 6.05, 10.68], [2.13, 11.11, 7.88], [9.98, 2.04, 5.31], [9.79, 11.69, 1.26], [5.0, 3.84, 5.13], [0.69, 9.73, 1.0], [12.09, 8.62, 3.84], [2.38, 6.92, 11.78], [10.3, 0.11, 6.55], [6.16, 8.13, 10.47], [8.54, 10.63, 11.78], [6.22, 10.05, 7.62], [13.48, 3.97, 13.61], [12.98, 12.96, 4.28], [0.37, 1.58, 2.86], [8.92, 0.91, 13.52], [6.64, 3.34, 1.62], [10.08, 9.76, 6.75], [12.97, 12.74, 8.51], [3.26, 11.95, 13.88], [1.11, 2.58, 5.95], [9.81, 5.16, 7.89], [13.12, 11.16, 0.73], [0.53, 10.63, 11.52], [10.39, 3.49, 1.4], [10.19, 8.37, 13.09], [8.21, 5.07, 4.5], [8.33, 9.58, 4.05], [2.93, 5.54, 9.92], [9.14, 13.64, 2.51], [6.13, 11.64, 1.9], [5.52, 5.62, 13.33], [13.48, 13.56, 10.62], [0.64, 4.83, 2.56], [14.07, 13.32, 0.67], [2.81, 2.68, 7.6], [3.62, 0.43, 4.68]]}}, "density": {"method": "The volume that VASP's r²SCAN+rVV10 gave after the learned potential's quench.", "known_error": "It was about 4% under the measured density in 32 chalcogenide glasses and films.", "g_per_cm3": 3.92}, "thermal_conductivity": {"method": "Calculated by the harmonic theory of Allen and Feldman, in r²SCAN+rVV10 without spin, by our plane-wave PAW DFT code. That relaxed the cell's atoms again at its volume, to 0.003 eV/Å, and found its force constants by perturbation theory, at 300 eV and Γ. They were interpolated to 4×4×4 wavevectors, with the long-ranged forces of the Born charges. A mode's diffusivity sums its couplings to the others by the heat flux, and we gave that sum's delta function a Gaussian's standard deviation of 0.43 meV, which is four spacings of the lower half of the modes. The modes have Bose–Einstein statistics, and the structure is frozen at every temperature. Anharmonicity, the long free paths of sound waves, any electrons' heat and a film's interfaces are left out.", "known_error": "It usually reads low, and it failed its check on changes. For about 35 chalcogenide glasses and films at room temperature, it gave a median of about 0.75 of the measured value, and 0.6 to 1.15 for eight in ten. Most bulk selenides read about 0.7, as did Ge₂Sb₂Te₅, the best-measured film, while one laboratory's films and two Te-rich glasses mostly read high. It followed the changes among bulk Ge–Ga–Se glasses, but among like tellurides it did worse than assuming none. Other temperatures are unchecked, and many such glasses soften or crystallise below 600 K.", "cautions": ["Some of these results are doubtful; see the notes after them."], "at_300_k_w_per_m_k": 0.155, "along_x_y_and_z_at_300_k_w_per_m_k": [0.15, 0.156, 0.16], "by_temperature_w_per_m_k": {"100 K": 0.141, "150 K": 0.149, "200 K": 0.152, "250 K": 0.154, "300 K": 0.155, "400 K": 0.156, "500 K": 0.157, "600 K": 0.157}, "notes_on_the_results": {"cautions": ["In this cell, some interpolated modes away from Γ are imaginary, and are left out."]}}, "dielectric_response": {"method": "Perturbation theory in r²SCAN+rVV10 by our DFT code, on one shifted k-point, with the ions' part from the harmonic modes at Γ. One soft mode can dominate that part in a cell.", "known_error": "These weren't checked against measurements, and defect levels in a quenched cell's gap can inflate them. In 99 chalcogenide cells the electronic constant was a median 6% above that of a method in VASP, and the static one 9%. In this cell, the program warned that the k-points may be too few for this response.", "electronic_dielectric_constant": 7.6, "static_dielectric_constant": 11.7, "mean_born_charges_e": {"As": 1.89, "S": -1.11, "Se": -0.83}}, "run_times": ["r²SCAN+rVV10 relaxation, perturbation theory with a field and Allen–Feldman sums in our DFT code (103 atoms): 1,036 s on 16 vCPUs (AMD EPYC)."]}